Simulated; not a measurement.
{"formula": "CrAgAu6", "space_group": "P4/mmm", "property": "magnetic ground state among collinear orders", "method": {"name": "r²SCAN", "program": "dft", "known_error": "On metals of V to Ni other than oxides and halides in our tests, it told rightly whether a magnet has a net moment or is an antiferromagnet in 82 of 96, made strong magnets' net moments 14% too large on average, and gave moments to 13 of 22 that have no magnetic order. Its competing phases and elements may have used any of our builds. Put on one zero, their energies agreed within 0.13 meV per atom in nine of ten, but about one magnetic run in fifty ended in another state."}, "notes": ["The moments are spins alone, and a site's is that within a sphere whose radius is about 0.4 of its atom's shortest bond.", "A label such as Au1 counts that element's sites, in the structure's order.", "The values with spin–orbit coupling rest on a further run, with no atom moved and the spins started along c. All the others leave it out.", "Moments that are too large can reverse the polarisation's sign, as they do in iron.", "r²SCAN puts the magnetic metals Cr, Fe and Co too low in energy beside many of their compounds, so one that has been made can seem unstable, most of all where that element is among its competing phases.", "In our tests r²SCAN made most magnetic metals' net moments too large, a few by over half. A weak moment can be several times too large, and even a large one may not be real."], "caution": "Some of these results are doubtful; see the notes after them.", "values": {"magnetic_order": "ferromagnetic", "kind_of_order_is_decided_in_this_method": true, "net_moment_μB_per_formula_unit": 4.52, "magnetisation_T": 0.38, "site_moments_μB": {"Cr": 3.87, "Au1": 0.08, "Au2": 0.04, "Au3": 0.06}, "spin_polarisation_at_fermi_level_percent": -19, "with_spin_orbit": {"sizes_of_spin_moments_μB": {"Cr": 3.84}, "net_spin_moment_μB_per_formula_unit": 4.39}, "without_it_on_the_same_k_points": {"sizes_of_spin_moments_μB": {"Cr": 3.86}, "net_spin_moment_μB_per_formula_unit": 4.39}, "list_of_orders": [{"order": "parallel spins", "energy_meV_per_magnetic_atom": 0}, {"order": "spins opposed in none of the Cr–Cr pairs at 4.12 Å and half at 8.13 Å", "energy_meV_per_magnetic_atom": 18.6}, {"order": "spins opposed in none of the Cr–Cr pairs at 4.12 Å and all at 8.13 Å", "energy_meV_per_magnetic_atom": 39}, {"order": "spins opposed in all of the Cr–Cr pairs at 4.12 Å and all at 8.13 Å", "energy_meV_per_magnetic_atom": 42}]}, "structure": {"cell": {"a": 4.112, "c": 8.158}, "sites": [["Cr", "1a", 0, 0, 0], ["Ag", "1b", 0, 0, 0.5], ["Au", "1c", 0.5, 0.5, 0], ["Au", "1d", 0.5, 0.5, 0.5], ["Au", "4i", 0, 0.5, 0.246]], "relaxed_in": "r²SCAN", "starting_structure": "a calculated one from the Alexandria database"}, "ground_state": {"method": "r²SCAN", "program": "dft", "energy_above_hull_meV_per_atom": 12}, "notes_on_the_results": {"notes": ["By their coarse meshes of k-points, the list's energies can be several meV off.", "The polarisation is averaged over about 0.1 eV, and is negative since it favours the minority spin.", "This is the lowest state found from seven collinear starts. The list's distances and energies, per Cr, are from rougher runs with fewer k-points, on the structure relaxed from parallel spins. With the two compared states relaxed and with the full k-points, the best other state of short period (spins opposed in none of the pairs at 4.12 Å and all at 8.13 Å) lies 32 meV per Cr higher. An order that turns over less often, as with two layers up and two down, or unevenly, as with one spin in four, lies closer to parallel spins, at +17.2 meV per Cr with the full k-points, but isn't counted as the best other state. The list leaves out further states, from +46 up."]}}